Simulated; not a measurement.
{"formula": "YTiCo", "space_group": "P4/nmm", "property": "optical response and colour of a metal", "method": {"name": "r²SCAN", "program": "dft", "known_error": "In our tests on 21 metals, its reflectance near 633 nm missed the measured one by 4 percentage points in the median, but by 19 to 28 in copper, TiN and AuAl₂, and in an earlier test by 38 in VN."}, "notes": ["The spectrum is that of independent particles, without local fields or spin–orbit coupling. The free electrons' damping isn't calculated, but taken as 0.1 eV. The transitions between bands are smeared by 0.1 eV, and their lifetimes, which would smooth peaks and dips, are left out.", "A reflectance is a flat surface's at normal incidence, and the colour is that of its mirror reflection in daylight. They and ε are means over polarisations. The film is free-standing and has that mean ε, and the sunlight is AM1.5G. The sphere is far smaller than the wavelength, and a value for a range is a mean over photon energy. The dip is the lowest clear local minimum from 390 to 750 nm, and its place is only rough.", "The lowest plasmon is taken as the first energy at which ε₁ rises through zero with an ε₂ under 2, or under 5 if that zero is sharp. The strongest peak of energy loss can lie far higher. Over 8 eV ε₁ often grazes zero, so the plasmon can be many eV wide, and another zero could have counted. Its energy hasn't been tested against measurement.", "The remaining notes are on the crystal's structure and ground state.", "r²SCAN puts the magnetic metals Cr, Fe and Co too low in energy beside many of their compounds, so one that has been made can seem unstable, most of all where that element is among its competing phases."], "structure": {"origin_choice": 2, "cell": {"a": 4.254, "c": 6.264}, "sites": [["Y", "2c", 0.25, 0.25, 0.3653], ["Ti", "2a", 0.75, 0.25, 0], ["Co", "2c", 0.25, 0.25, 0.8106]], "relaxed_in": "r²SCAN", "starting_structure": "a calculated one from the Alexandria database"}, "values": {"unscreened_plasma_energy_of_free_electrons_eV": 3.52, "least_unscreened_plasma_energy_over_polarisations_eV": 3.26, "polarisation_of_plasmon_and_onset": "across c", "lowest_plasmon_eV": 14.15, "interband_onset_eV": null, "reflectance_percent": {"450 nm": 55, "550 nm": 43, "633 nm": 53, "650 nm": 54}, "permittivity_at_633_nm": {"ε1": -0.27, "ε2": 19}, "dip_in_reflectance": {"wavelength_nm": 530, "reflectance_percent": 43}, "interband_ε2": {"0.5 eV": 46, "0.75 eV": 19, "1 eV": 18, "1.25 eV": 24, "1.5 eV": 26, "2 eV": 17, "3 eV": 19, "5 eV": 7.7}, "plasmonic_quality_−ε1/ε2_at_633_nm": 0.01, "colour_CIELAB": {"L*": 73, "a*": 10, "b*": -8, "C*": 12}, "sunlight_absorbed_by_an_opaque_piece_percent": 46, "daylight_through_a_10_nm_film_percent": 29, "width_of_hyperbolic_range_eV": 0.0, "absorption_of_a_small_sphere_in_water_um2_per_um3": {"400 to 700 nm": 12, "700 to 1350 nm": 5.1}, "mean_interband_ε2_from_800_to_2500_nm": 24}, "ground_state": {"method": "r²SCAN", "program": "dft", "energy_above_hull_meV_per_atom": 150, "magnetic_order": "none"}, "notes_on_the_results": {"notes": ["The free electrons' plasma energy is 3.52 eV (3.6 across c and 3.3 along c). The plasmon is given for light polarised across c, where the crystal conducts best. That polarisation's ε₁ first rises through zero at 0.92 eV, but with an ε₂ of 15 that is too damped to count as a plasmon. The lowest zero that is sharp, or has little loss, is the plasmon at 14.15 eV.", "Up to 8 eV, the mean ε₂ of the transitions between bands has local peaks of 27 at 1.5 eV and 24 at 2.8 eV. For light polarised across c, the ε₂ of the transitions between bands is already over 1 at 0.3 eV, the lowest energy that is looked at, so no onset is given. A clear window, in which it stays under 1 just above the plasmon, is looked for only where the plasmon lies under 5 eV.", "At 633 nm, by axis, ε is 1.4 + 20i across c and −3.6 + 17i along c. Depending on the polarisation, it reflects 52% across c and 56% along c, a contrast of 3 points by the unrounded values.", "Between 0.5 and 5 eV, a small sphere of it in water absorbs with its most prominent peak at 2.12 eV, where its cross-section for each volume is 14 μm² per μm³ and ε is −0.34 + 15i for the polarisation that absorbs most. By 5 eV that cross-section has risen further, to 68. The sphere's plasmon needs ε₁ near −3.5 and a small ε₂.", "From 1.60 eV to 2.15 eV, ε₁ is negative for one polarisation and positive for another, and that is the widest of several such stretches. But to count as hyperbolic it has to be larger in size than ε₂ in both, and no such range is 0.05 eV wide. Within that stretch it comes nearest at 1.83 eV, where ε is 3.6 + 21i across c and −4.3 + 22i along c."]}, "run_times": {"this_property": ["r²SCAN single point with independent-particle optics (6 atoms, 490 k-points, 245-point k-mesh for the optics, 106 bands, k·p interpolation between the k-points): 45 s on 4 vCPUs (AMD EPYC)."]}}